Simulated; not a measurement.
{"formula": "Pt4Cu15Au", "space_group": "P4/mmm", "property": "plasma frequency and Fermi velocity", "method": {"name": "r²SCAN", "program": "The DFT code and BoltzTraP2 26.3.1", "known_error": "In our tests on 28 metals, its plasma frequencies missed the measured ones by 13% in the median and were mostly too high, most of all in the magnets Fe and FeSn, at 1.7 and 2.6 times the measured."}, "notes": ["BoltzTraP2 interpolated the bands from 3672 irreducible k-points. The sums over the Fermi surface are at 300 K, without spin–orbit coupling. The plasma frequency is Drude's, unscreened. All electrons are taken to have one mean free path λ, which isn't calculated. Correlations that make electrons heavier are left out."], "structure": {"cell": {"a": 3.696, "c": 18.44}, "sites": [["Pt", "2g", 0, 0, 0.2016], ["Pt", "2g", 0, 0, 0.4005], ["Cu", "1c", 0.5, 0.5, 0], ["Cu", "2e", 0, 0.5, 0.5], ["Cu", "2h", 0.5, 0.5, 0.2019], ["Cu", "2h", 0.5, 0.5, 0.4007], ["Cu", "4i", 0, 0.5, 0.1027], ["Cu", "4i", 0, 0.5, 0.3012], ["Au", "1a", 0, 0, 0]], "relaxed_in": "r²SCAN", "starting_structure": "a calculated one from the Alexandria database"}, "values": {"plasma_frequency_eV": 6.16, "rms_fermi_velocity_1e5_m_per_s": 7.7, "resistivity_times_mean_free_path_1e-16_ohm_m2": 10.8, "lowest_plasma_frequency_eV": 5.96, "highest_plasma_frequency_eV": 6.25, "resistivity_times_mean_free_path_along_best_axis_1e-16_ohm_m2": 10.4, "resistivity_times_mean_free_path_along_worst_axis_1e-16_ohm_m2": 11.6}, "ground_state": {"method": "r²SCAN", "program": "dft", "energy_above_hull_meV_per_atom": 1, "magnetic_order": "none"}, "notes_on_the_results": {"notes": ["The plasma frequency is 6.25 eV in the ab plane and 5.96 along c, with a root mean square of 6.16. On their own k-mesh, these sums have 0.31 states per eV and atom at the Fermi level.", "The resistivity times λ is 10.4 × 10⁻¹⁶ Ω m² in the ab plane and 11.6 along c, with a harmonic mean of 10.8."]}, "run_times": {"this_property": ["r²SCAN single point with band energies, 23 runs (20 atoms, 256 k-points): from 38 s (bands at 45 k-points) to 2.1 min (bands at 408 k-points) on 16 vCPUs (Intel Xeon), summing to 33 min.", "BoltzTraP2, band interpolation and Boltzmann transport, 5 runs (20 atoms, 13 bands): from 16 s (45 irreducible k-points) to 29 s (1,368 irreducible k-points) on 4 vCPUs (AMD EPYC), summing to 97 s.", "BoltzTraP2, band interpolation and Boltzmann transport (20 atoms, 13 bands, 3,672 irreducible k-points): 69 s on 32 vCPUs (AMD EPYC).", "Together these used 9.5 vCPU-hours."]}}